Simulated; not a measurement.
{"formula": "Np2AsON", "space_group": "P3m1", "property": "Bader charges", "method": {"name": "r²SCAN, with Bader's analysis of the density", "program": "our DFT code", "known_error": "In our tests on over 100 crystals, our DFT code's and VASP's mean charges of an element differed by 0.01 e in the median, and by about 0.3 e at most, in perchlorates, where our DFT code's match a calculation with all the electrons."}, "notes": ["A Bader charge is not an oxidation state: in a salt it's usually smaller, and in an alloy it also counts how the atoms share the space.", "Our own script averages the atoms' charges, and gives any maximum of the density on a bond between two like atoms of a non-metal or metalloid to those atoms.", "Electrons between the atoms, as in an electride, count as an atom's unless the density has a maximum there.", "The values leave out spin–orbit coupling.", "The remaining notes are on the crystal's structure and ground state.", "A partly filled 5f shell has several states in r²SCAN, and a calculation can end in one that is up to 0.1 eV per atom above the lowest, with another gap and another ranking of the magnetic orders. In our tests, r²SCAN's volumes for metals with moments on uranium, plutonium or americium ran from 6% too small to 15% too large.", "The ground state's moments on neptunium are the spins alone, without the orbital moments that spin–orbit coupling brings. The real moments on neptunium, and their order, may be quite different, and in many such metals they vanish.", "DFT can miss strong correlation in the 5f bands of neptunium, so the real states at the Fermi level may be quite different.", "r²SCAN can give a metal moments that are too large, or that the real one lacks, and can choose the wrong order."], "caution": "The crystal's structure or ground state is in some doubt; see the notes after the results.", "values": {"mean_charges_e": {"Np": 2.04, "As": -1.26, "O": -1.28, "N": -1.54}, "mean_basin_volumes_Å3": {"Np": 18.2, "As": 26.0, "O": 11.6, "N": 13.9}}, "structure": {"cell": {"a": 3.87, "c": 6.771}, "sites": [["Np", "1a", 0, 0, 0], ["Np", "1b", "1/3", "2/3", 0.431], ["As", "1c", "2/3", "1/3", 0.7126], ["O", "1a", 0, 0, 0.3434], ["N", "1b", "1/3", "2/3", 0.0931]], "relaxed_in": "r²SCAN", "starting_structure": "a guess, made by putting other elements into another crystal's structure, and relaxing or resizing it with learned potentials"}, "ground_state": {"method": "r²SCAN", "program": "our DFT code", "energy_above_hull_meV_per_atom": 0, "magnetic_order": "ferromagnetic"}, "notes_on_the_results": {"notes": ["The remaining notes are on the crystal's structure and ground state.", "The ground state's bands, in r²SCAN, touch or overlap only slightly, and that functional can close a real gap.", "Spin–orbit coupling takes the ground state's density of states at the Fermi level from 0.17 to 0.21 per eV per atom."]}, "run_times": {"this_property": ["Our DFT code, r²SCAN single point with Bader charges (5 atoms, 1,352 k-points, spin-polarised): 3.6 min on 4 vCPUs (Intel Xeon)."]}}